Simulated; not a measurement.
{"title": "Selective deposition: a molecule's loss from a full layer of HBpin [pinacolborane] on amorphous Al₂O₃ with 7.2 OH per nm², by heat", "notation": "A star marks what is bound to the surface. Where an atom or a bond is called the face's, it may be the layer's.", "scope": "Only a few sorts of loss were searched, and “the by-product” is whatever leaves the layer. The molecule's going back as it came isn't among them. A step that takes a proton of the face's was tried only for a molecule with one nearby. No other isomer of what leaves was searched.", "series": [{"series": "Selective deposition: a molecule's loss from a layer of HBpin [pinacolborane] on each surface, by heat", "what_changes": "the surface"}, {"series": "Selective deposition: a molecule's loss from a layer of each inhibitor on amorphous Al₂O₃ with 7.2 OH per nm², by heat", "what_changes": "the inhibitor"}], "method": {"slab": "The slab was cut from a glass that the learned potential PET-MAD-S 1.6 quenched from the melt, and that r²SCAN+rVV10 relaxed to zero stress. Its lower part is held, and carries three split water molecules. That potential placed the water, and annealed the slab, and r²SCAN+rVV10 then chose among several forms. It carries a layer of BC₆H₁₂O₂ from HBpin, held by B–O bonds, in place of some of the face's H (HBpin + H* → BC₆H₁₂O₂* + H₂), with 3 in the cell, or 2.7 per nm². Learned potentials proposed that packing, and it's full by our own criterion. For each sort of loss up to three molecules were tried, from the half that the potential finds better held (or the nearest pairs, for a disulfide), and the easiest is given. A weaker one may go sooner, and the last ones later. For this record DFT relaxed all but the 52 held atoms of the slab's 171 (Al₃₆B₃C₁₈H₄₇O₆₇), in a periodic cell of 10.36 by 10.70 Å at 90° (1.11 nm²) that is 32.5 Å high.", "dft": "Plane-wave PAW DFT, with a cutoff of 540 eV (around which the plane waves fade out), the Γ point alone, Gaussian smearing of 0.01 eV and a dipole correction. Each gas is one molecule in a box, at the same cutoff. Structures were converged on r²SCAN+rVV10's own forces, to 0.03 eV/Å unless a doubt says otherwise, by our optimiser, in which a learned potential only chooses the next point. Each energy is then a single point with a search for lower electronic states, magnetic ones included. The values in HSE06-D3(BJ), optB88-vdW, rev-vdW-DF2 and ωB97M-V are such single points on r²SCAN+rVV10's structures, and not those methods' own minima or saddles.", "search_for_reactions": "The sorts of reaction were chosen by rule, from the molecule's groups and the face's sites. Each was searched with the potential PET-MAD (PET-MAD-S 1.6, learned from r²SCAN without spin), with D3(BJ) added, from many conformers at a few sites of each kind, by climbing from half-made bonds and by driving them. DFT followed the likeliest paths of the likeliest sorts, going by their tops and by how firmly their products are held. A product is its own path's, and a lower one may lie at another site. A saddle has a negative curvature in DFT, and was followed down on both sides. No barrier was searched for between the layer and a path's own start. A lower path, or another reaction altogether, may exist.", "warnings": "The optimiser's points go through the program's interface for dynamics, which can warn of a trajectory's energy whenever the search jumps to an unrelated structure. A real change of electronic state at a given structure shows against its single point, and is then listed as a doubt.", "states": "All of these are r²SCAN+rVV10's, unless a key names another method. An atom's number is its place in the cell, and a bonded neighbour is any atom within about 1.3 times the sum of the covalent radii, which at a saddle can be a mere contact. Energies count from the surface before the step, with any arriving gas far away. An imaginary wavenumber is from DFT's curvature along a direction that the optimiser's model gave, so its size is a lower limit. A slab's gap and edges are those of the whole thin slab at its k-points, surface states and underside included, so they aren't the material's own. Where a molecule has no bound empty level, its LUMO is a state of its box. The dipole is the whole cell's, and is positive where its positive end is on top. Lists of vibrations hold the other atoms still, and so can give a smaller imaginary one. Positions are those of the molecule and the atoms that hold it, with the vacuum along +z."}, "known_errors": ["This method's transition states missed our check against measurements: r²SCAN+rVV10 put 18 of 19, mostly of small molecules on silicon and metals, lower against the gas than experiments do, and was off by 0.38 eV on average (76% of their mean size, or 3.7 decades in a rate at 250 °C), and rev-vdW-DF2 by 0.30 eV (59%). A second check judged r²SCAN+rVV10's mean errors by pass marks that we fixed beforehand. Its measurements are mostly of small molecules, and its desorptions mostly of weakly bound ones, near 200 K. The 55 free-energy barriers to desorption from metals were 22% off, mostly too high, which passes, but is no better than guessing one value for all (rev-vdW-DF2 was 30% off, mostly too low, and misses). Without Au and Ag r²SCAN+rVV10's error is 32%, which would miss. The 31 on bare oxides and graphite were 18% off, which passes (rev-vdW-DF2 was 29% off, and misses). The 20 prefactors of desorption were 1.5 decades off, mostly too high, which only just passes, but is no better than guessing one value for all. The 16 free-energy barriers to a first reaction on metals were 26% off, mostly too low, which misses (rev-vdW-DF2 was 26% off, mostly too low, and misses). The 14 free-energy barriers to a layer's decomposition on metals were 51% off, mostly too high, which misses, and is no better than guessing one value for all (rev-vdW-DF2 was 50% off, and misses). The worst was four times too high, in a perfect layer that left its fragments no free site, and 3 more layers gave no value. The 10 chances that a precursor reacts at a collision were 4.2 decades off, too high in 8, which misses, and is no better than guessing one value for all (rev-vdW-DF2 was 4.0 decades off, too high in 8, and misses). About half of those references are our estimates from the dose that saturates a face, whereas the calculation is for its best site. The 12 chances that H₂ or CH₄ reacts at a collision with a metal were 1.6 decades off, too high in 12, which passes (rev-vdW-DF2 was 1.0 decades off, too high in 10, and passes). The 43 full layers' densities were 27% off, which misses. On metals the outcome was right for 42 of 43 molecules that react on heating, and 18 of 27 that leave whole, which misses. Another 5 of its slowest cases hadn't ended. No rate was checked for a precursor of Mo, Ru or Hf, on a native oxide, or for any precursor on a layer.", "Outside the rates, energies are electronic ones, extrapolated to no smearing, with no zero-point, thermal or entropy terms and no spin–orbit coupling. They hold for this slab and coverage, and the slab's size wasn't varied for this case.", "The layer is one small, perfect patch, and its neighbours' rearranging adds noise to every energy. A molecule beside a gap, a step or an earlier loss may go much sooner. One that has made further bonds to the face or to its neighbours, which this layer leaves out, may go much later.", "These are calculated steps on ideal slabs, and no forecast of whether or where a film grows, even where the methods agree. A rule that we built on such steps called 22 of 50 published cases of selective deposition rightly (44%), where always saying “no selectivity” gets 25.", "The Al₂O₃ slab isn't in its lowest form. The values here count from the slab as it was prepared, unless they say otherwise."], "doubts": ["This is one patch of 1.1 nm² of one glass, whose sites differ from each other and from other patches'."], "reactions": [{"sort": "leaving with a proton of the face's", "equation": "C₆H₁₂BO₃* + H* → C₆H₁₃BO₃", "reacting_bonds": {"where_the_path's_search_began": "with the proton of an OH bonded to two Al, for the first molecule that was tried", "bonds_to_form": ["H108–O107"], "bonds_to_break": ["O85–H108"], "bonds_free_to_break_or_stay": ["O107–Al73"]}, "outcome": "One saddle was found on the path.", "values": [{"quantity": "energy of the highest saddle, from the surface before it", "eV": {"r²SCAN+rVV10": 0.71, "HSE06-D3(BJ)": 0.74, "optB88-vdW": 0.64, "rev-vdW-DF2": 0.64, "ωB97M-V": 0.76}, "agreement": "The slab's 5 methods with dispersion agree on the sign, and span 0.12 eV, or 17% of r²SCAN+rVV10's value."}, {"quantity": "reaction energy with all the products on the surface, from the surface before it", "eV": {"r²SCAN+rVV10": 0.58, "HSE06-D3(BJ)": 0.61, "optB88-vdW": 0.5, "rev-vdW-DF2": 0.53, "ωB97M-V": 0.53}, "agreement": "The slab's 5 methods with dispersion agree on the sign, and span 0.11 eV, or 19% of r²SCAN+rVV10's value."}, {"quantity": "reaction energy with the by-product in the gas, from the surface before it", "eV": {"r²SCAN+rVV10": 1.52, "HSE06-D3(BJ)": 1.53, "optB88-vdW": 1.63, "rev-vdW-DF2": 1.29, "ωB97M-V": 1.61}, "agreement": "The slab's 5 methods with dispersion agree on the sign, and span 0.34 eV, or 22% of r²SCAN+rVV10's value."}, {"quantity": "desorption energy of the by-product, which includes the surface's relaxation afterwards, with no barrier searched for", "eV": {"r²SCAN+rVV10": 0.94, "HSE06-D3(BJ)": 0.91, "optB88-vdW": 1.13, "rev-vdW-DF2": 0.76, "ωB97M-V": 1.08}, "agreement": "The slab's 5 methods with dispersion agree on the sign, and span 0.37 eV, or 39% of r²SCAN+rVV10's value."}], "states": [{"state": "the path's start", "is": "a minimum", "energy_eV": 0.0, "lengths_Å": {"H108–O107": 2.01, "O85–H108": 0.97, "O107–Al73": 1.81}}, {"state": "the saddle", "is": "a saddle", "energy_eV": 0.71, "lengths_Å": {"H108–O107": 1.07, "O85–H108": 1.43, "O107–Al73": 2.08}, "angles_deg": {"O85–H108–O107": 135, "Al73–O107–H108": 74}, "imaginary_wavenumber_per_cm": 353, "bonded_neighbours_Å": {"Al73": "O85 1.79, O57 1.84, O82 1.85, O76 1.87, O107 2.08", "O85": "Al83 1.76, Al73 1.79", "O107": "H108 1.07, B109 1.36, Al73 2.08", "H108": "O107 1.07"}, "bader_charges_e": {"Al73": 2.59, "O85": -1.63, "O107": -1.57, "H108": 0.67}, "gap_eV": {"r²SCAN+rVV10": 4.55, "HSE06-D3(BJ)": 5.6}, "dipole_e_Å": 0.51, "other_bonds_since_the_reactants": "O74–Al83 parted"}, {"state": "the path's end", "is": "a minimum", "energy_eV": 0.58, "lengths_Å": {"H108–O107": 0.96, "O85–H108": 2.64, "O107–Al73": 2.28}, "bonded_neighbours_Å": {"Al73": "O85 1.73, O57 1.83, O82 1.85, O76 1.89, O107 2.28", "O85": "Al73 1.73, Al83 1.73", "O107": "H108 0.96, B109 1.37, Al73 2.28", "H108": "O107 0.96"}, "bader_charges_e": {"Al73": 2.59, "O85": -1.69, "O107": -1.45, "H108": 0.63}, "gap_eV": {"r²SCAN+rVV10": 4.48, "HSE06-D3(BJ)": 5.44}, "dipole_e_Å": 0.69, "other_bonds_since_the_reactants": "O74–Al83 parted"}, {"state": "the surface after the step", "is": "a minimum", "bonded_neighbours_Å": {"Al73": "O85 1.71, O57 1.79, O76 1.84, O82 1.86", "O85": "Al73 1.71, Al83 1.75"}, "bader_charges_e": {"Al73": 2.58, "O85": -1.69}, "gap_eV": {"r²SCAN+rVV10": 4.38, "HSE06-D3(BJ)": 5.43}, "band_edges_from_the_vacuum_eV": {"r²SCAN+rVV10": {"highest_filled": -5.8, "lowest_empty": -1.42}, "HSE06-D3(BJ)": {"highest_filled": -6.61, "lowest_empty": -1.18}}, "dipole_e_Å": 0.24, "other_bonds_since_the_reactants": "O74–Al83 parted"}, {"state": "the leaving gas", "is": "a molecule of BC₆H₁₃O₃", "lengths_Å": {"H108–O107": 0.96}, "bonded_neighbours_Å": {"O107": "H108 0.96, B109 1.36", "H108": "O107 0.96"}, "bader_charges_e": {"O107": -1.4, "H108": 0.59}, "homo_lumo_gap_eV": {"r²SCAN+rVV10": 6.41, "HSE06-D3(BJ)": 6.92}}], "vibrations_at_its_top": {"method": "r²SCAN+rVV10, harmonic, with imaginary wavenumbers written as negative", "moving_atoms": "C6H14BO5", "zero_point_energy_less_the_reactants_eV": -0.12, "wavenumbers_per_cm": [3353, 3176, 3154, 3146, 3141, 3117, 3109, 3101, 3100, 3042, 3034, 3032, 3027, 2195, 1514, 1503, 1500, 1492, 1476, 1473, 1469, 1460, 1458, 1409, 1399, 1387, 1383, 1320, 1289, 1265, 1240, 1192, 1179, 1153, 1111, 1028, 1010, 1006, 967, 960, 943, 938, 926, 852, 837, 835, 826, 737, 715, 686, 656, 612, 586, 546, 524, 510, 452, 392, 388, 380, 368, 352, 324, 316, 309, 293, 269, 240, 206, 194, 180, 156, 115, 95, 80, 68, 54, -229]}, "positions_Å": {"the saddle": "O57 2.75 8.52 13.00; Al73 2.83 8.31 14.83; O76 3.49 6.57 14.86; O82 1.05 8.02 15.27; Al83 4.98 10.80 14.38; O85 3.66 9.87 15.09; O107 3.37 8.39 16.83; H108 3.64 9.33 16.41; B109 2.72 7.89 17.91; O110 1.34 7.93 18.02; C111 1.01 6.79 18.90; C112 -0.32 7.02 19.58; C113 0.93 5.57 18.01; C114 2.26 6.78 19.83; C115 2.56 5.43 20.44; C116 2.23 7.84 20.92; O117 3.32 7.17 18.91; H118 -0.31 7.88 20.25; H119 -0.59 6.13 20.16; H120 -1.09 7.17 18.82; H121 0.14 5.70 17.27; H122 1.87 5.40 17.48; H123 0.70 4.67 18.58; H124 1.75 5.15 21.11; H125 2.65 4.66 19.68; H126 3.49 5.48 21.01; H127 1.47 7.62 21.68; H128 3.21 7.86 21.41; H129 2.04 8.83 20.50", "the surface after the step": "O57 2.76 8.53 12.90; Al73 2.83 8.34 14.68; O76 3.50 6.63 14.89; O82 1.09 8.09 15.30; Al83 4.93 10.76 14.48; O85 3.66 9.76 15.13"}}], "rates": {"about": "Rates are by transition-state theory, from each named method's energies on r²SCAN+rVV10's structures, with a value for each temperature. The spread is the range of the methods' logarithms. rev-vdW-DF2 and optB88-vdW are close kin, so their agreement shows little. Gases are ideal, with their translation, rigid rotation, symmetry number and spin. Calculated vibrations are r²SCAN+rVV10's harmonic ones, of the whole molecule and of the surface's light atoms that it engages. A small imaginary one counts as real, and any under 50 cm⁻¹ is raised to that. Every site is taken to cover 0.2 nm², to match the calculated one, to ignore its neighbours and to trap each molecule that strikes it while it's empty. Desorption follows from that by detailed balance. “At once” marks a constant over kT/h, about 10¹³ s⁻¹, where this theory fails and no spread is given. A reaction's rate is how fast an unreacted site is converted for good, if that were its only reaction. A layer's group that leaves as a molecule counts as lost only once it's in the gas. Tunnelling, other conformers and a weakly bound molecule's free gliding are left out, so the spread isn't the whole error. These are single steps on an ideal face, and not rates of growth.", "celsius": [150, 250, 350, 450], "reactions": [{"equation": "C₆H₁₂BO₃* + H* → C₆H₁₃BO₃", "vibrations": "calculated", "over_its_transition_state": {"log10_prefactor_per_second_at_250_C": 13.1, "arrhenius_activation_energy_eV_at_250_C": {"r²SCAN+rVV10": 0.61, "rev-vdW-DF2": 0.54, "optB88-vdW": 0.55, "HSE06-D3(BJ)": 0.64, "ωB97M-V": 0.66}, "log10_rate_constant_per_second": {"r²SCAN+rVV10": [5.8, 7.2, 8.2, 8.9], "rev-vdW-DF2": [6.7, 7.9, 8.8, 9.4], "optB88-vdW": [6.6, 7.8, 8.7, 9.3], "HSE06-D3(BJ)": [5.5, 7.0, 8.0, 8.7], "ωB97M-V": [5.2, 6.7, 7.8, 8.5], "spread": [1.5, 1.2, 1.0, 0.9]}}, "log10_reverse_rate_constant_per_second": {"r²SCAN+rVV10": [12.2, 12.2, 12.2, 12.3], "rev-vdW-DF2": [12.3, 12.3, 12.3, 12.3], "optB88-vdW": [11.9, 12.0, 12.1, 12.1], "HSE06-D3(BJ)": [12.2, 12.2, 12.2, 12.3], "ωB97M-V": [11.0, 11.2, 11.4, 11.6], "spread": [1.3, 1.1, 0.9, 0.7]}, "desorption_of_its_by_product": {"log10_prefactor_per_second_at_250_C": 18.1, "arrhenius_activation_energy_eV_at_250_C": {"r²SCAN+rVV10": 0.82, "rev-vdW-DF2": 0.64, "optB88-vdW": 1.0, "HSE06-D3(BJ)": 0.79, "ωB97M-V": 0.95}, "log10_rate_constant_per_second": {"r²SCAN+rVV10": [8.4, 10.3, 11.5, 12.4], "rev-vdW-DF2": [10.5, 12.0, 13.0, "at once"], "optB88-vdW": [6.2, 8.5, 10.0, 11.1], "HSE06-D3(BJ)": [8.7, 10.5, 11.7, 12.6], "ωB97M-V": [6.7, 8.9, 10.4, 11.4], "spread": [4.3, 3.5, 3.0, null]}}, "log10_rate_per_site_per_second": {"r²SCAN+rVV10": [2.0, 5.3, 7.4, 8.6], "rev-vdW-DF2": [4.9, 7.4, 8.7, 9.3], "optB88-vdW": [0.8, 4.3, 6.6, 8.2], "HSE06-D3(BJ)": [2.0, 5.3, 7.3, 8.5], "ωB97M-V": [1.0, 4.4, 6.7, 8.1], "spread": [4.1, 3.1, 2.1, 1.2]}}]}, "run_times": ["r²SCAN+rVV10 relaxation, with the learned potential PET-MAD choosing the steps, 2 runs (148 to 171 atoms): 174 to 225 s each on 16 vCPUs (Intel Xeon).", "r²SCAN+rVV10 single point, with a search for lower electronic states, 6 runs (148 to 171 atoms): 70 to 207 s each on 16 vCPUs (Intel Xeon).", "search for the step's paths with the learned potential PET-MAD and D3(BJ) (171 atoms): 4,622 s on 32 vCPUs (Intel Xeon).", "r²SCAN+rVV10 search for saddles and their ends in the DFT code, with the learned potential PET-MAD choosing the steps (171 atoms): 504 s on 16 vCPUs (AMD EPYC).", "r²SCAN+rVV10 relaxation of a molecule in the DFT code, with the learned potential PET-MAD choosing the steps (23 atoms): 73 s on 8 vCPUs (Intel Xeon).", "r²SCAN+rVV10 single point of a molecule in the DFT code, with a search for lower electronic states (23 atoms): 87 s on 8 vCPUs (Intel Xeon).", "rev-vdW-DF2 single point of a molecule in the DFT code, with a search for lower electronic states (23 atoms): 52 s on 8 vCPUs (Intel Xeon).", "optB88-vdW single point of a molecule in the DFT code, with a search for lower electronic states (23 atoms): 52 s on 8 vCPUs (Intel Xeon).", "HSE06-D3(BJ) single point of a molecule in the DFT code, with a search for lower electronic states (23 atoms): 33 s on 16 vCPUs (Intel Xeon).", "ωB97M-V single point of a molecule in the DFT code, with a search for lower electronic states (23 atoms): 151 s on 16 vCPUs (Intel Xeon).", "rev-vdW-DF2 single point, with a search for lower electronic states (171 atoms): 52 s on 16 vCPUs (Intel Xeon).", "optB88-vdW single point, with a search for lower electronic states (171 atoms): 93 s on 16 vCPUs (Intel Xeon).", "HSE06-D3(BJ) single point, with a search for lower electronic states (171 atoms): 267 s on 16 vCPUs (Intel Xeon).", "ωB97M-V single point, with a search for lower electronic states (171 atoms): 1,658 s on 16 vCPUs (Intel Xeon).", "rev-vdW-DF2 single points on 3 structures in the DFT code, with a search for lower electronic states (171 atoms): 170 s on 16 vCPUs (Intel Xeon).", "optB88-vdW single points on 3 structures in the DFT code, with a search for lower electronic states (171 atoms): 371 s on 16 vCPUs (Intel Xeon).", "HSE06-D3(BJ) single points on 3 structures in the DFT code, with a search for lower electronic states (171 atoms): 666 s on 16 vCPUs (Intel Xeon).", "ωB97M-V single points on 3 structures in the DFT code, with a search for lower electronic states (171 atoms): 4,383 s on 16 vCPUs (Intel Xeon).", "r²SCAN+rVV10 force constants by finite differences in the DFT code, 9 runs (148 to 171 atoms): 97 to 1,968 s each on 16 vCPUs (AMD EPYC, Intel Xeon).", "r²SCAN+rVV10 force constants by finite differences in the DFT code (23 atoms): 1,588 s on 8 vCPUs (Intel Xeon)."]}